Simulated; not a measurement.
{"formula": "Zn3BeS4", "space_group": "I-42m", "property": "point defect", "of": {"defect": "Li on Zn's site", "site": ["Zn", "2a", 0, 0, 0]}, "method": {"name": "r²SCAN supercell at one k-point, searched from several starting structures in PBEsol, corrected for its size, and set against HSE06's band edges", "program": "VASP 6.6.1, with our DFT code for the band edges and the permittivity, and pydefect 0.10.1 for the correction", "known_error": "Twenty-four acceptors' levels were 0.26 eV from measured ones on average, and mostly too deep, and localised holes were up to 0.8 eV too deep; formation energies were 0.5 eV off for Schottky and Frenkel pairs, nearly all in halides, and a like calculation of neutral oxygen vacancies was 0.8 eV off."}, "notes": ["The remaining notes are on the crystal's structure and ground state.", "The gap in r²SCAN is typically 20 to 30% too narrow, by our tests."], "caution": "Some of these results are doubtful; see the notes after them.", "values": {"host_band_gap_eV": 4.0, "stable_charges": [0, -1], "further_charges_may_be_stable": true, "transition_levels": [{"charges": "0/-1", "above_valence_band_eV": 0.33, "below_conduction_band_eV": 3.67}], "formation_energy_with_fermi_level_at_valence_band_top_eV": {"+1": 1.47, "0": 1.24, "-1": 1.56}, "formation_energy_with_fermi_level_in_mid_gap_eV": -0.44, "growth_for_these_energies": {"favours_the_defect": "most", "chemical_potentials_from_elements_at_0_K_eV": {"Li": -2.27, "Zn": -1.96}, "in_equilibrium_with": ["the phases into which the crystal would decompose, in its place", "elemental S", "solid BeS from the Materials Project", "solid Li₂S from the Materials Project"]}, "unpaired_electrons": {"0": 1, "-1": 0}}, "structure": {"cell": {"a": 5.262, "c": 10.485}, "sites": [["Zn", "2a", 0, 0, 0], ["Zn", "4d", 0, 0.5, 0.25], ["Be", "2b", 0, 0, 0.5], ["S", "8i", 0.2329, 0.2329, 0.382]], "relaxed_in": "r²SCAN", "starting_structure": "a calculated one from the Alexandria database"}, "ground_state": {"method": "r²SCAN", "program": "our DFT code", "energy_above_hull_meV_per_atom": 12, "magnetic_order": "none"}, "notes_on_the_results": {"notes": ["Charges from +1 to −1 were calculated, in a supercell of 48 atoms whose images lie 9.8 Å apart. There, at one mean-value k-point, away from Γ, VASP relaxed eight defect structures with PBEsol, and then, with r²SCAN, the best at each charge that the defect held. A relaxation stops, often at its first step in the second functional, once it is predicted to gain under 4 meV more in the first or 8 meV in the second, and that gain is counted. One that runs out of steps may have up to 50 meV left. The size correction (after Kumagai and Oba) uses a static permittivity of 8.2 to 8.3 by axis. Of two sites it is on the one that is lowest at a charge of −1, by 0.10 eV in PBEsol. Its other charges were started only there, and on another site its levels may differ.", "Aligned by the mean electrostatic potential, HSE06's valence-band top lies 0.46 eV below r²SCAN's, and its conduction-band bottom 0.16 eV above r²SCAN's, whose gap is 3.38 eV with the supercell's settings. Unless it is said below, a deep level stays put while those edges move, so its depth changes by that edge's shift.", "At the level (0/−1) the hole is localised on a single S (one with 1 Be, 1 Li and 2 Zn neighbours), though it is at the point of spreading. Its energy is taken from the orbital that it empties, in the distorted cell with that orbital filled, since r²SCAN would spread it out, and moves with the valence-band top from r²SCAN to HSE06. In our tests holes that spread this far over their neighbours came out 0.2 to 0.3 eV too deep in a cell of the usual size. So this acceptor may really be shallow. It isn't known whether the defect can turn positive, since no starting structure put a second hole into the first one's distortion.", "At a charge of −1, it has 4 S at 2.38 Å, where Zn had 4 S at 2.34 Å. At a charge of 0 the defect has the localised hole. 52% of its orbital is on one S, with 7% on another S nearby. The first S's bond to Be, of 2.08 Å, lengthens by 0.05 Å, its 2 bonds to Zn, of 2.28 Å, lengthen by 0.06 Å, and its bond to Li, of 2.38 Å, lengthens by 0.40 Å. The S moves 0.26 Å relative to those neighbours.", "At a charge of +1 it or the atoms near it can rearrange, but the best such structure that was found misses being stable by 0.23 eV where it comes nearest: it has 4 S at 2.24 to 2.35 Å, where Zn had 4 S at 2.34 Å, and lies 0.5 Å off the site, and 2 S atoms have moved 0.8 Å off their sites.", "These energies put the crystal 12 meV per atom above its competing phases of other formulas, which is within the functional's error, so it is taken as level with them, which narrows the chemical potentials' range or fixes them.", "The following capture's numbers are only for information, and aren't settled, since the carrier is loosely trapped, and in GaN such a one's emission came out 0.8 eV too low. At a charge of 0 the defect can capture an electron from the conduction-band bottom, which frees 3.68 eV. The atoms then move, by 2.0 amu^½ Å in mass-weighted distance, and give 0.49 eV to phonons, so the emission peaks at 3.19 eV. Of that relaxation, 0.11 eV is the correction for the cell's size, mostly for the ions' polarisation beyond it. The motion and its forces are only those within the cell. By the forces that set off that motion, the phonons' mean energy is 38 meV, and so the Huang–Rhys factor is 13. That makes the band 0.32 eV wide at half its height in the cold, and 0.41 eV at 300 K. The two states' parabolas cross 5.2 eV up, which is the classical barrier to capture without light. Any error in HSE06's gap passes into these energies.", "With the Fermi level less than 2.44 eV below the conduction-band bottom its energy is below zero, so it would form until it had pushed the Fermi level back.", "Only the nearest neighbours are listed, so longer bonds may be left out. HSE06 often makes so wide a gap too narrow, by a few tenths of an eV or, in the widest, by over 2 eV, so levels may lie further from one edge or both than is given, and one just inside the true gap may be missed. The edges' error also passes into the formation energies of charged states, and of those with a shallow or localised carrier."]}, "run_times": {"this_property": ["Our DFT code, r²SCAN single point (8 atoms, 75 k-points): 5 s on 4 vCPUs (AMD EPYC).", "Our DFT code, HSE06 single point with band energies (8 atoms, 32 k-points, bands at 1 k-point): 16 s on 16 vCPUs (AMD EPYC).", "Our DFT code, r²SCAN single point with band energies (8 atoms, 147 k-points, bands at 4 k-points): 6 s on 4 vCPUs (AMD EPYC).", "Our DFT code, r²SCAN DFPT Γ-point phonons, permittivity and Born charges with their ground state (8 atoms, 75 k-points, further k-points of its own for the field's response): 39 s on 4 vCPUs (AMD EPYC).", "pydefect, finite-size charge corrections, 11 runs: 1 to 4 s each on 4 vCPUs (AMD EPYC), summing to 25 s.", "Its runs, timed or not, include those on the perfect crystal, and any on an element, but not those behind its hull of competing phases."]}}